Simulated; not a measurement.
{"formula": "Li2PdH4", "space_group": "I4/mmm", "property": "refractive index and optical absorption", "method": {"name": "r²SCAN by independent particles, moved to HSE06's gap, without excitons, local fields, phonons or spin–orbit coupling", "program": "dft", "known_error": "In our tests on 54 crystals with direct gaps over 1.2 eV, it missed the refractive index measured below the gap by 3% on average, while Abbe numbers were about a quarter too high, and absorption near the edge was often only half the measured."}, "notes": ["The onsets share the error of HSE06's gap. In our tests on nine compounds of Pd, Pt or Ir without moments, none an oxide, fluoride or chloride, HSE06 missed the measured gap by 0.3 eV on average, either way.", "Coordinates of k are in the reciprocal axes of the conventional cell.", "The remaining notes are on the crystal's structure and ground state.", "The gap in r²SCAN is typically 20 to 30% too narrow, by our tests."], "caution": "Some of these results are doubtful; see the notes after them.", "structure": {"cell": {"a": 4.829, "c": 5.637}, "sites": [["Li", "4d", 0, 0.5, 0.25], ["Pd", "2a", 0, 0, 0], ["H", "8h", 0.2392, 0.2392, 0]], "relaxed_in": "r²SCAN", "starting_structure": "a calculated one, made by putting other elements into a structure from the Materials Project or the Crystallography Open Database and relaxing it with the learned potential PET-OMat"}, "values": {"refractive_index_at_long_wavelengths": 2.09, "electronic_permittivity": 4.36, "refractive_index_at_589_nm": 2.19, "refractive_index_at_589_nm_by_polarisation": {"across c": 2.19, "along c": 2.18}, "birefringence_at_long_wavelengths": 0.04, "birefringence_at_589_nm": 0.008, "abbe_number": null, "onset_of_direct_absorption_at_1_per_μm_eV": 3.37, "onset_above_band_gap_eV": 0.99, "onset_of_direct_absorption_at_10_per_μm_eV": 3.85, "direct_absorption_at_589_nm_per_μm": 0, "efficiency_of_an_ideal_solar_cell_0.5_μm_thick_by_direct_absorption_percent": 1.2}, "ground_state": {"method": "r²SCAN", "program": "dft", "energy_above_hull_meV_per_atom": 13, "magnetic_order": "none"}, "notes_on_the_results": {"notes": ["Every transition is moved up by 0.97 eV, which makes the least direct gap 3.35 eV, as in HSE06. The band gap in HSE06 is 2.38 eV, and without phonons nothing is absorbed between the two.", "The transition across r²SCAN's least direct gap, at the zone-boundary point k = (0.5, 0.5, 0.5), is weak: its Kane energy 2|p|²/m is 0.93 eV, as a mean over polarisations (0.00 across c and 2.8 along c). The first transition at that point whose mean Kane energy is 1 eV or more lies 0.47 eV higher.", "Some polarisation reaches 1 per μm at 3.35 eV, and at 3.80 eV all of them do, a spread of 0.45 eV. By axis, it is first reached at 3.80 eV across c and 3.35 eV along c.", "Up to 10 eV, the mean ε₂, smoothed by 0.1 eV, has peaks of 7.2 at 5.9 eV and 3.9 at 8.7 eV.", "The mean index rises by 0.0820 from 656 to 486 nm, for an Abbe number of 14.5, which doesn't count, since with phonons the crystal would absorb some of that light across its indirect gap.", "Sunlight (AM1.5G) offers 7.7 mA/cm² above the band gap of 2.38 eV, of which a film 500 nm thick on a mirror, with no reflection at its front, absorbs 0.6 by direct transitions. With only the radiative loss of a perfect absorber with that gap, a film's efficiency would be 1.2%. With so indirect a gap a real film also absorbs with a phonon's help, as silicon does, and could be far more efficient.", "The remaining notes are on the crystal's structure and ground state.", "Learned potentials relaxed some other structures of this formula and put them higher, and DFT didn't calculate them, so one may still be lower."]}, "run_times": {"this_property": ["HSE06 single point with band energies (7 atoms, 5×5×5 k-mesh, bands at 3 k-points): 4 s on 16 vCPUs (AMD EPYC).", "r²SCAN single point with independent-particle optics (7 atoms, 256 k-points, 37 bands, k·p interpolation between the k-points): 26 s on 4 vCPUs (Intel Xeon).", "r²SCAN single point with independent-particle optics (7 atoms, 256 k-points, 1 k-point for the optics, 15 empty bands): 6 s on 4 vCPUs (Intel Xeon).", "Together these used 3.2 vCPU-minutes."]}}